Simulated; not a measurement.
{"material": "amorphous Si₄₀Ge₇Te₅₃", "family": "infrared chalcogenide glasses", "design": {"base": "Te", "second": "Ge", "second_percent": 7, "third": "Si", "third_percent": 40, "fourth": null, "fourth_percent": 0}, "nominal_atomic_percent": {"Ge": 7.0, "Si": 40.0, "Te": 53.0}, "method": "One cell of this glass, which learned potentials quenched from the melt and DFT then relaxed. One cell's values scatter about the glass's. The melts were cooled under a load, which was chosen to bring six trial glasses near their measured densities. So fast a quench leaves more disorder than a real glass has, and the composition may really crystallise or unmix. VASP then calculated the cells in r²SCAN+rVV10 at one k-point, without spin. A cell counts as relaxed if no force is over 0.15 eV/Å. A learned potential proposes how the ions follow a strain or a field, and directions in which it slides are pinned. That can leave one cell's modulus a fifth too high. The moduli are Voigt's averages, an upper bound. Neighbours are counted within 0.4 Å of the sum of their covalent radii but not across four-membered rings, and their means are over the atoms. The mean bond length averages each kind of bond's median. The formation energy is from the elements' crystals and molecules, whose runs had their own cutoff and k-meshes, with no correction. The electrons' responses are plain r²SCAN's. The spectrum is of independent electrons on a finer mesh, with the empty bands raised by HSE06's shift. Tauc's line is fitted where α is 100,000 to 400,000 per cm. The index is at 1550 nm, from that spectrum alone. The index leaves out the defects' absorption, below the Tauc gap or under 0.25 eV in r²SCAN. A nearly gapless cell's index can be a fifth from the others'.", "check_against_measurements": {"summary": "Against measurements on chalcogenide films and glasses, this method's mean error, and its root-mean-square error in a change, were: density 3% low and 4% (32 cases, and 1 with no value); Young's modulus 14% low and 20% (32 cases); index 7% high and 11% (18 cases); dielectric constant κ 4% high and 24% (8 cases, and 2 with no value); Tauc gap 22% low and 29% (27 cases). Over amorphous materials of all sorts, they were 1% high and 2% for 50 bond lengths, and 1% high and 13% for 53 coordination numbers. Between like materials the Tauc gap did no better than predicting no change. There were too few cases to judge dielectric constant κ. No formation energy or thermal conductivity was compared.", "properties": {"density": {"bar": "met", "least_change_taken_as_resolved": "10%"}, "Young's modulus": {"bar": "missed, with an error in a change of 20%, against a bar of 13% and 44% for predicting no change", "least_change_taken_as_resolved": "22%"}, "refractive index": {"bar": "missed, with an error in a change of 11%, against a bar of 3.5% and 22% for predicting no change", "least_change_taken_as_resolved": "13%"}, "mean bond length": {"bar": "missed, with an error in a change of 2.7% among films, against a bar of 2% and 22% for predicting no change", "least_change_taken_as_resolved": "4%"}, "mean coordination number": {"bar": "missed, with an error in a change of 13% (15% among films), against a bar of 10% and 69% for predicting no change", "least_change_taken_as_resolved": "17%"}}, "failed": {"Tauc gap, between like materials": "an error in a change of 29%, against a bar of 9% and 24% for predicting no change"}}, "atoms_in_the_cell": {"Ge": 7, "Si": 40, "Te": 53}, "density_g_per_cm3": 4.117, "youngs_modulus_gpa": 21.469, "mean_coordination": 2.94, "mean_bond_length_angstrom": 2.504, "formation_energy_ev_per_atom": 0.052, "bulk_modulus_gpa": 15.903, "shear_modulus_gpa": 8.419, "failures": [], "structure_from_the_learned_potential": {"cubic_cell_side_angstrom": 15.028, "positions_angstrom": {"Ge": [[2.403, 14.005, 2.81], [14.236, 2.299, 1.1], [6.524, 3.325, 3.268], [4.244, 0.537, 3.486], [4.765, 4.016, 10.547], [5.494, 1.84, 6.974], [9.391, 14.017, 10.256]], "Si": [[2.645, 2.737, 10.52], [6.791, 9.704, 14.287], [6.557, 3.543, 12.108], [9.961, 5.965, 11.33], [13.48, 12.871, 13.514], [14.889, 6.973, 4.328], [9.918, 12.076, 13.307], [10.141, 4.806, 3.082], [14.299, 10.449, 6.199], [2.761, 11.799, 1.845], [0.892, 5.863, 10.257], [7.057, 1.756, 5.086], [4.652, 6.418, 11.099], [8.532, 11.751, 9.948], [4.298, 6.449, 13.422], [0.661, 5.007, 12.447], [8.211, 12.398, 14.834], [1.235, 11.25, 5.18], [12.185, 5.291, 10.815], [7.037, 6.745, 4.049], [7.966, 8.767, 12.492], [13.006, 11.025, 9.862], [10.043, 4.164, 5.374], [14.108, 4.85, 3.531], [1.142, 10.569, 2.958], [6.229, 11.62, 9.384], [8.76, 0.632, 13.573], [6.69, 7.742, 10.727], [3.233, 7.556, 3.987], [4.323, 14.532, 10.309], [5.965, 0.118, 8.672], [0.125, 12.848, 0.17], [11.653, 12.122, 8.212], [6.931, 1.242, 12.213], [7.779, 0.73, 10.046], [9.423, 10.47, 11.678], [4.369, 9.569, 4.508], [11.814, 3.621, 9.162], [10.243, 14.214, 12.478], [8.829, 3.952, 11.606]], "Te": [[2.209, 0.488, 9.438], [9.043, 2.869, 9.277], [11.208, 14.579, 8.526], [1.583, 2.706, 12.786], [5.029, 11.06, 2.555], [8.642, 6.84, 9.373], [5.882, 9.189, 8.783], [15.008, 10.085, 8.573], [13.247, 3.112, 5.187], [3.297, 10.665, 6.499], [10.095, 2.801, 13.464], [3.303, 1.766, 5.595], [9.542, 10.824, 7.814], [1.134, 0.127, 0.787], [12.49, 0.139, 13.143], [13.115, 1.177, 3.238], [1.287, 3.917, 8.712], [8.417, 14.694, 0.867], [1.054, 3.921, 2.331], [9.549, 7.09, 13.544], [6.043, 12.016, 13.601], [4.816, 2.097, 1.531], [9.13, 7.1, 2.698], [13.725, 6.93, 9.574], [12.311, 5.182, 1.767], [2.189, 11.623, 14.431], [6.359, 13.076, 7.302], [13.057, 8.587, 4.949], [7.737, 5.165, 5.886], [5.845, 4.618, 14.294], [1.778, 6.788, 5.948], [9.548, 1.679, 5.642], [11.484, 5.3, 7.212], [12.718, 12.379, 5.959], [8.413, 10.249, 1.15], [2.729, 7.614, 9.926], [4.672, 0.271, 12.702], [0.925, 13.749, 4.926], [1.812, 6.649, 13.963], [11.612, 9.281, 11.063], [6.515, 14.475, 4.183], [14.042, 11.539, 2.078], [4.766, 8.386, 15.026], [8.741, 3.129, 1.849], [14.664, 12.266, 11.343], [3.959, 12.052, 10.396], [5.266, 4.236, 8.041], [13.594, 1.998, 9.059], [13.234, 4.817, 13.072], [1.252, 8.06, 2.312], [11.874, 11.257, 14.598], [6.725, 8.996, 5.149], [4.87, 5.68, 3.194]]}}, "structure_relaxed_by_dft": {"cubic_cell_side_angstrom": 15.017, "positions_angstrom": {"Ge": [[2.476, 14.037, 2.896], [14.324, 2.329, 0.983], [6.574, 3.32, 3.209], [4.332, 0.577, 3.465], [4.849, 3.992, 10.519], [5.562, 1.869, 6.997], [9.207, 13.921, 10.308]], "Si": [[2.742, 2.739, 10.533], [6.783, 9.606, 14.284], [6.615, 3.55, 12.116], [10.003, 5.843, 11.277], [13.466, 12.891, 13.547], [14.77, 7.05, 4.313], [9.932, 11.993, 13.349], [10.167, 4.902, 2.978], [14.22, 10.534, 6.222], [2.742, 11.832, 1.937], [0.938, 5.845, 10.263], [7.147, 1.863, 5.124], [4.629, 6.387, 11.111], [8.453, 11.653, 9.969], [4.242, 6.452, 13.424], [0.704, 4.991, 12.438], [8.222, 12.38, 14.854], [1.201, 11.285, 5.263], [12.22, 5.189, 10.692], [7.011, 6.629, 4.106], [7.967, 8.651, 12.506], [12.945, 11.101, 9.91], [10.254, 4.169, 5.235], [14.006, 4.981, 3.359], [1.052, 10.707, 3.034], [6.173, 11.525, 9.383], [8.736, 0.581, 13.575], [6.696, 7.653, 10.736], [3.127, 7.429, 3.804], [4.253, 14.472, 10.307], [5.874, 0.058, 8.661], [0.126, 13.004, 0.228], [11.591, 12.22, 8.261], [6.892, 1.234, 12.248], [7.625, 0.655, 10.086], [9.359, 10.407, 11.713], [4.22, 9.417, 4.512], [11.87, 3.676, 8.901], [10.188, 14.121, 12.476], [8.886, 3.822, 11.552]], "Te": [[2.097, 0.486, 9.58], [9.101, 2.661, 9.305], [10.997, 14.628, 8.603], [1.999, 2.898, 12.93], [4.98, 11.035, 2.698], [8.67, 6.81, 9.37], [5.828, 9.091, 8.8], [14.909, 10.118, 8.594], [13.161, 3.162, 4.967], [3.149, 10.392, 6.581], [10.101, 2.731, 13.487], [3.413, 1.975, 5.497], [9.539, 10.823, 7.821], [1.28, 0.23, 0.799], [12.433, 0.117, 13.037], [12.88, 1.262, 2.96], [1.388, 3.909, 8.743], [8.358, 14.68, 0.894], [1.029, 3.968, 2.341], [9.6, 6.99, 13.499], [6.112, 11.939, 13.525], [4.878, 2.078, 1.467], [9.092, 7.176, 2.79], [13.757, 6.967, 9.682], [12.245, 5.406, 1.585], [2.101, 11.607, 14.525], [6.198, 12.978, 7.282], [12.957, 8.675, 4.997], [7.871, 5.069, 5.878], [5.957, 4.754, 14.271], [1.717, 6.578, 5.798], [9.664, 1.704, 5.57], [11.599, 5.448, 7.038], [12.692, 12.506, 6.026], [8.385, 10.218, 1.166], [2.754, 7.61, 9.885], [4.642, 0.228, 12.712], [1.328, 13.818, 5.233], [1.739, 6.708, 13.974], [11.603, 9.318, 11.138], [6.578, 14.519, 4.252], [14.022, 11.925, 2.275], [4.665, 8.429, 15.0], [8.784, 3.195, 1.778], [14.686, 12.17, 11.439], [3.932, 11.983, 10.448], [5.364, 4.284, 8.019], [13.5, 1.975, 8.651], [13.291, 4.352, 12.833], [1.042, 8.228, 2.32], [11.907, 11.251, 14.669], [6.595, 8.872, 5.185], [4.912, 5.524, 3.17]]}}, "run_times": ["melt and quench on a learned NEP in LAMMPS, and an anneal on PET-MAD-S 1.6, 6 runs (100 atoms): 1,051 to 1,115 s each on 4 vCPUs (AMD EPYC).", "r²SCAN+rVV10 relaxation in VASP, 6 runs (100 atoms): 494 to 1,816 s each on 16 vCPUs (AMD EPYC, Intel Xeon).", "r²SCAN response to a field in VASP, 2 runs (100 atoms): 2,548 to 2,716 s each on 16 vCPUs (AMD EPYC).", "r²SCAN+rVV10 force constants in VASP, 2 runs (100 atoms): 511 to 1,283 s each on 16 vCPUs (AMD EPYC, Intel Xeon).", "r²SCAN+rVV10 elastic constants in VASP, 6 runs (100 atoms): 749 to 2,393 s each on 16 vCPUs (AMD EPYC, Intel Xeon).", "HSE06 levels in VASP, 4 runs (100 atoms): 180 to 1,010 s each on 16 vCPUs (AMD EPYC, Intel Xeon).", "r²SCAN optical spectrum in VASP, 4 runs (100 atoms): 507 to 895 s each on 16 vCPUs (AMD EPYC, Intel Xeon).", "r²SCAN response to a field in VASP, with no result, 2 runs: 141 to 190 s each on 16 vCPUs (AMD EPYC, Intel Xeon)."]}